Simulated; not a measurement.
{"formula": "Sr4Hf3SnO12", "space_group": "P-1", "property": "point defect", "of": {"defect": "Pm on Sr's site", "site": ["Sr", "2i", 0.0061, 0.5249, 0.2511]}, "method": {"name": "HSE06 supercell at one k-point, with the atoms held where r²SCAN left them after a search in PBEsol, and corrected for its size, with the 4f electrons of Pm held in the core, as many as Pm³⁺ has", "program": "VASP 6.6.1, with our DFT code for the band gap and the permittivities, and pydefect 0.10.1 for the correction", "known_error": "This sort of defect wasn't checked systematically, but donors' levels deeper than 0.1 eV were 0.3 eV from measured ones on average, and anion vacancies' 0.5 eV; any level at which the 4f shell of Pm gains or loses an electron is missing, and so is any charge that needs one."}, "notes": ["Charges from +1 to −1 were calculated, in a supercell of 80 atoms whose images lie 11.5 Å apart. There, at one mean-value k-point, away from Γ, VASP relaxed twelve defect structures with PBEsol, and then, with r²SCAN, the best at each charge that the defect held. A relaxation stops, often at its first step in the second functional, once it is predicted to gain under 4 meV more in the first or 8 meV in the second, and that gain is counted. One that runs out of steps may have up to 50 meV left. The size correction (after Kumagai and Oba) uses a static permittivity of 23 to 28 by axis. Of two sites it is on the one that is lowest at a charge of +1, by 0.01 eV in PBEsol. Its other charges were started only there, and on another site its levels may differ.", "VASP then ran HSE06 on three of the defect's structures and on the perfect cell, with the atoms held. Those are the states that were stable in r²SCAN or might become so, and the hybrid hasn't tested any other charge. The valence-band top is the perfect cell's highest level, moved by r²SCAN's step from its k-point to the true top, and the gap of 5.9 eV is HSE06's by our DFT code. These values leave out spin–orbit coupling, which hardly changes the ground state's gap.", "The 4f electrons of Pm are held in the core, so any band edge, level or trapping that they would bring is left out.", "This Pm has its usual valence at a charge of +1, so at −1 the last electrons may be trapped on the host's atoms beside it. Only the nearest neighbours are listed, so longer bonds may be left out.", "The remaining notes are on the crystal's structure and ground state.", "The gap in r²SCAN is typically 20 to 30% too narrow, by our tests."], "caution": "Some of these results are doubtful; see the notes after them.", "values": {"host_band_gap_eV": 5.93, "stable_charges": null, "transition_levels": [{"charges": "+1/-1", "above_valence_band_eV": null, "below_conduction_band_eV": null}]}, "structure": {"cell": {"a": 5.757, "b": 5.779, "c": 8.146, "alpha": 90.03, "beta": 90.02, "gamma": 90.03}, "sites": [["Sr", "2i", 0.0061, 0.5249, 0.2511], ["Sr", "2i", 0.4955, 0.0256, 0.2514], ["Hf", "1a", 0, 0, 0], ["Hf", "1b", 0, 0, 0.5], ["Hf", "1e", 0.5, 0.5, 0], ["Sn", "1h", 0.5, 0.5, 0.5], ["O", "2i", 0.0668, 0.0145, 0.7498], ["O", "2i", 0.215, 0.285, 0.035], ["O", "2i", 0.2227, 0.2787, 0.4638], ["O", "2i", 0.2792, 0.7775, 0.4647], ["O", "2i", 0.2851, 0.7848, 0.0346], ["O", "2i", 0.4323, 0.5134, 0.749]], "relaxed_in": "r²SCAN", "starting_structure": "a guess, made by putting other elements into another crystal's structure, and relaxing or resizing it with learned potentials"}, "ground_state": {"method": "r²SCAN", "program": "our DFT code", "energy_above_hull_meV_per_atom": 0, "magnetic_order": "none"}, "notes_on_the_results": {"notes": ["As the Fermi level rises through the gap, the defect's charge seems to go from +1 to −1. (+1/−1) isn't settled: at a charge of 0, the study in r²SCAN, with self-interaction taken out, traps its electron, and the hybrid binds it less than that study does, and by under 0.6 eV if at all, on a structure from that study. Whatever that state's energy, the charges +1 and −1 cross 4.99 eV above the valence-band top and 0.93 eV below the conduction-band bottom, so the donor level is at least that deep. The charge of −1 may not be stable at all, since the state at a charge of 0 may lie lower.", "Counting from the valence-band top, the study from r²SCAN's energies, in the same gap, has (+1/0) at 4.93 eV; (0/−1) unsettled at 5.17 eV. That study's energy at a charge of 0 isn't plain r²SCAN's, whose self-interaction tends to spread a carrier. The trapped electron's energy is taken from its orbital, as calculated in the same structure without that carrier. Not all of that study's levels are settled.", "At a charge of +1, it has 8 O at 2.42 to 2.83 Å, where Sr had 8 O at 2.53 to 2.90 Å. At a charge of −1, it has 8 O at 2.24 to 2.77 Å, where Sr had 8 O at 2.53 to 2.90 Å.", "With self-interaction taken out, the study in r²SCAN traps an electron 0.99 eV from the conduction-band bottom, at a charge of 0. Methods can differ by half an eV or more on such a carrier, even on one structure.", "These further numbers aren't settled. A state at a charge of 0 isn't counted, since a carrier is bound less than in r²SCAN with its self-interaction taken out. If it is counted, then by HSE06's own states, at +1, 0 and −1, the metastable (+1/0) lies 0.51 eV below the conduction-band bottom.", "HSE06 often makes so wide a gap too narrow, by a few tenths of an eV or, in the widest, by over 2 eV, so levels may lie further from one edge or both than is given, and one just inside the true gap may be missed."]}, "run_times": {"this_property": ["Our DFT code, r²SCAN single point (20 atoms, 36 k-points): 15 s on 4 vCPUs (Intel Xeon).", "Our DFT code, HSE06 single point with band energies (20 atoms, 24 k-points, bands at 2 k-points): 1.9 min on 16 vCPUs (AMD EPYC).", "Our DFT code, r²SCAN single point with band energies (20 atoms, 64 k-points, bands at 4 k-points): 11 s on 16 vCPUs (AMD EPYC).", "Our DFT code, r²SCAN DFPT Γ-point phonons, permittivity and Born charges with their ground state (20 atoms, 36 k-points, further k-points of its own for the field's response): 65 s on 16 vCPUs (AMD EPYC).", "pydefect, finite-size charge corrections, 19 runs: 2 to 4 s each on 4 vCPUs (AMD EPYC), summing to 50 s.", "Its runs, timed or not, include those on the perfect crystal, and the semilocal search for the defect's structures."]}}